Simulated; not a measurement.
{"material": "amorphous Al₀.₅Hf₀.₅O₁.₀₇N₀.₄₆ on 4H-SiC", "family": "amorphous insulators on GaN and silicon carbide", "design": {"channel": "4H-SiC", "host": "Hf", "guest": "Al", "share": 0.5, "nitrogen": 0.3}, "what": "one periodic stack of amorphous Al₀.₅Hf₀.₅O₁.₀₇N₀.₄₆ and 4H-SiC(0001), with two interfaces", "formula": "Al21Hf21C120H24N23O51Si120", "method": "Quenched from the melt with the learned potential PET-MAD, and partly relaxed in r²SCAN with the channel's inner planes held. The barriers use this stack's line-up, HSE06 edges for the channel, and dielectric-dependent PBE0 edges for the vibrating glass. The channel is two mirrored halves, whose backs are capped with hydrogen and face each other across a gap.", "check_against_measurements": {"summary": "Barriers for holes were compared with 18 photoemission values from three groups, mostly of simple oxides on GaN. A change of insulator within one group's values was 0.63 eV off, against 1.03 eV for predicting no change, but among the metal oxides alone it was hardly better than predicting no change. Barriers for electrons failed the same check (1.6 eV off, no better than no change), and oxynitrides, the interface's own dipole and the other properties are unchecked.", "properties": {"barrier for holes": {"bar": "missed, with an error in a change of 0.63 eV, where 0.5 was allowed and predicting no change gives 1.03", "least_change_taken_as_resolved": "0.65 eV"}}, "failed": {"barrier for electrons": "an error in a change of 1.63 eV, against a bar of 0.50 and 1.60 for predicting no change"}}, "known_limit": "Against 12 measured cases on GaN and SiC, ten of this method's conduction edges were within about 0.8 eV, as often high as low. MgO's was about 3 eV too low, and that of an oxide of Al and Ti 1.5 eV too high. So a change in the barrier for electrons between insulators was no better than predicting none.", "caveats": ["By our own rule, a cell is partly crystallised if its cations' strongest Bragg peak is over half a perfect crystal's. Glassy ones have 0.15 to 0.4 of it, and some lie between.", "The hybrid's gaps of these glasses can miss those of real films by about 2 eV either way. Silica's is 9.9 eV against a measured 8.9 (Afanas'ev and Stesmans, 2000), and MgO's barriers on GaN are 2.3 eV for holes and 0.1 for electrons, against a measured 1.2 and 2.8 (Supardan and colleagues, 2019)."], "against_photoemission": "This very pair wasn't compared. In the check's Al₂Hf₂O₇ on 4H-SiC, the insulator's conduction edge over the channel's valence edge is 0.24 eV below one group's measured value, and the barrier for holes is 1.01 eV above one group's measured value. Nitrogen moves the valence edge, and this design may miss by another amount.", "quench_ps": 13.8, "partly_crystallised": false, "strongest_bragg_peak_of_the_cations": 0.213, "barriers_ev": {"electrons": 0.997, "holes": 0.64}, "r2scan_gap_at_one_k_point_ev": 1.157, "largest_force_left_ev_angstrom": 0.053, "structure_from_learned_potential": {"lattice_angstrom": [[9.228, 5.328, 0.0], [-9.228, 5.328, 0.0], [0.0, 0.0, 45.151]], "sites_fractional": [["Si", 0.9919, 0.5006, 0.6069], ["Si", 0.165, 0.8337, 0.6094], ["Si", 0.9966, 0.9971, 0.6076], ["Si", 0.1641, 0.3362, 0.6069], ["Si", 0.3283, 0.6651, 0.6048], ["Si", 0.3254, 0.1611, 0.6055], ["Si", 0.4947, 0.5062, 0.6044], ["Si", 0.6653, 0.8365, 0.6046], ["Si", 0.496, 0.9982, 0.6105], ["Si", 0.6613, 0.3328, 0.6071], ["Si", 0.8271, 0.6659, 0.609], ["Si", 0.8304, 0.1695, 0.6097], ["C", 0.1601, 0.6664, 0.5934], ["C", 0.331, 0.9975, 0.5935], ["C", 0.161, 0.1658, 0.5938], ["C", 0.3265, 0.4988, 0.5911], ["C", 0.4971, 0.8347, 0.5931], ["C", 0.4935, 0.3324, 0.5933], ["C", 0.6666, 0.6696, 0.5921], ["C", 0.8345, 0.0052, 0.5935], ["C", 0.6631, 0.1653, 0.5946], ["C", 0.8272, 0.5009, 0.5932], ["C", 0.9967, 0.8317, 0.5944], ["C", 0.9955, 0.3346, 0.594], ["Si", 0.165, 0.6668, 0.5514], ["Si", 0.3333, 0.9991, 0.5516], ["Si", 0.1653, 0.1662, 0.5513], ["Si", 0.3318, 0.4995, 0.5503], ["Si", 0.4995, 0.8343, 0.5512], ["Si", 0.4991, 0.3327, 0.5512], ["Si", 0.6675, 0.6673, 0.5508], ["Si", 0.8341, 0.0017, 0.5513], ["Si", 0.666, 0.1659, 0.5521], ["Si", 0.8324, 0.5005, 0.5513], ["Si", 0.9994, 0.8328, 0.5519], ["Si", 0.9988, 0.3334, 0.5516], ["C", 0.1667, 0.5, 0.5374], ["C", 0.3333, 0.8333, 0.5374], ["C", 0.1667, 1.0, 0.5374], ["C", 0.3333, 0.3333, 0.5374], ["C", 0.5, 0.6667, 0.5374], ["C", 0.5, 0.1667, 0.5374], ["C", 0.6667, 0.5, 0.5374], ["C", 0.8333, 0.8333, 0.5374], ["C", 0.6667, 1.0, 0.5374], ["C", 0.8333, 0.3333, 0.5374], ["C", 0.0, 0.6667, 0.5374], ["C", 0.0, 0.1667, 0.5374], ["Si", 0.1667, 0.5, 0.4954], ["Si", 0.3333, 0.8333, 0.4954], ["Si", 0.1667, 1.0, 0.4954], ["Si", 0.3333, 0.3333, 0.4954], ["Si", 0.5, 0.6667, 0.4954], ["Si", 0.5, 0.1667, 0.4954], ["Si", 0.6667, 0.5, 0.4954], ["Si", 0.8333, 0.8333, 0.4954], ["Si", 0.6667, 1.0, 0.4954], ["Si", 0.8333, 0.3333, 0.4954], ["Si", 0.0, 0.6667, 0.4954], ["Si", 0.0, 0.1667, 0.4954], ["C", 0.1667, 0.6667, 0.4814], ["C", 0.3333, 0.0, 0.4814], ["C", 0.1667, 0.1667, 0.4814], ["C", 0.3333, 0.5, 0.4814], ["C", 0.5, 0.8333, 0.4814], ["C", 0.5, 0.3333, 0.4814], ["C", 0.6667, 0.6667, 0.4814], ["C", 0.8333, 0.0, 0.4814], ["C", 0.6667, 0.1667, 0.4814], ["C", 0.8333, 0.5, 0.4814], ["C", 0.0, 0.8333, 0.4814], ["C", 0.0, 0.3333, 0.4814], ["Si", 0.1667, 0.6667, 0.4396], ["Si", 0.3333, 0.0, 0.4396], ["Si", 0.1667, 0.1667, 0.4396], ["Si", 0.3333, 0.5, 0.4396], ["Si", 0.5, 0.8333, 0.4396], ["Si", 0.5, 0.3333, 0.4396], ["Si", 0.6667, 0.6667, 0.4396], ["Si", 0.8333, 0.0, 0.4396], ["Si", 0.6667, 0.1667, 0.4396], ["Si", 0.8333, 0.5, 0.4396], ["Si", 0.0, 0.8333, 0.4396], ["Si", 0.0, 0.3333, 0.4396], ["C", 1.0, 0.5, 0.4258], ["C", 0.1667, 0.8333, 0.4258], ["C", 0.0, 0.0, 0.4258], ["C", 0.1667, 0.3333, 0.4258], ["C", 0.3333, 0.6667, 0.4258], ["C", 0.3333, 0.1667, 0.4258], ["C", 0.5, 0.5, 0.4258], ["C", 0.6667, 0.8333, 0.4258], ["C", 0.5, 1.0, 0.4258], ["C", 0.6667, 0.3333, 0.4258], ["C", 0.8333, 0.6667, 0.4258], ["C", 0.8333, 0.1667, 0.4258], ["Si", 1.0, 0.5, 0.3839], ["Si", 0.1667, 0.8333, 0.3839], ["Si", 0.0, 0.0, 0.3839], ["Si", 0.1667, 0.3333, 0.3839], ["Si", 0.3333, 0.6667, 0.3839], ["Si", 0.3333, 0.1667, 0.3839], ["Si", 0.5, 0.5, 0.3839], ["Si", 0.6667, 0.8333, 0.3839], ["Si", 0.5, 1.0, 0.3839], ["Si", 0.6667, 0.3333, 0.3839], ["Si", 0.8333, 0.6667, 0.3839], ["Si", 0.8333, 0.1667, 0.3839], ["C", 0.1667, 0.6667, 0.3699], ["C", 0.3333, 0.0, 0.3699], ["C", 0.1667, 0.1667, 0.3699], ["C", 0.3333, 0.5, 0.3699], ["C", 0.5, 0.8333, 0.3699], ["C", 0.5, 0.3333, 0.3699], ["C", 0.6667, 0.6667, 0.3699], ["C", 0.8333, 0.0, 0.3699], ["C", 0.6667, 0.1667, 0.3699], ["C", 0.8333, 0.5, 0.3699], ["C", 0.0, 0.8333, 0.3699], ["C", 0.0, 0.3333, 0.3699], ["H", 0.1667, 0.6667, 0.3462], ["H", 0.3333, 0.0, 0.3462], ["H", 0.1667, 0.1667, 0.3462], ["H", 0.3333, 0.5, 0.3462], ["H", 0.5, 0.8333, 0.3462], ["H", 0.5, 0.3333, 0.3462], ["H", 0.6667, 0.6667, 0.3462], ["H", 0.8333, 0.0, 0.3462], ["H", 0.6667, 0.1667, 0.3462], ["H", 0.8333, 0.5, 0.3462], ["H", 0.0, 0.8333, 0.3462], ["H", 0.0, 0.3333, 0.3462], ["Si", 0.0004, 0.5023, 0.9985], ["Si", 0.1737, 0.835, 0.9982], ["Si", 0.0063, 0.0044, 0.0007], ["Si", 0.1704, 0.3357, 0.0004], ["Si", 0.3379, 0.6712, 0.9983], ["Si", 0.3412, 0.1744, 0.0006], ["Si", 0.5071, 0.5038, 0.0004], ["Si", 0.6773, 0.8391, 0.9999], ["Si", 0.5035, 0.0015, 0.0002], ["Si", 0.67, 0.3357, 0.0015], ["Si", 0.8378, 0.6657, 0.9999], ["Si", 0.8366, 0.1668, 0.9998], ["C", 0.1695, 0.6675, 0.0134], ["C", 0.3374, 0.0037, 0.0136], ["C", 0.1726, 0.1697, 0.0146], ["C", 0.3386, 0.5043, 0.0131], ["C", 0.5069, 0.8364, 0.0135], ["C", 0.5054, 0.3377, 0.0153], ["C", 0.6728, 0.671, 0.014], ["C", 0.8393, 0.0039, 0.0147], ["C", 0.67, 0.1681, 0.014], ["C", 0.8356, 0.5009, 0.0149], ["C", 0.0053, 0.8346, 0.0128], ["C", 0.002, 0.3354, 0.0132], ["Si", 0.167, 0.6666, 0.055], ["Si", 0.3338, 0.0003, 0.0554], ["Si", 0.167, 0.1665, 0.056], ["Si", 0.3342, 0.5012, 0.0552], ["Si", 0.501, 0.8336, 0.0553], ["Si", 0.5008, 0.3341, 0.0563], ["Si", 0.6676, 0.6674, 0.0557], ["Si", 0.8346, 0.0007, 0.0561], ["Si", 0.6671, 0.1667, 0.0558], ["Si", 0.8338, 0.5003, 0.056], ["Si", 0.0011, 0.8338, 0.0552], ["Si", 0.0001, 0.334, 0.0552], ["C", 0.1667, 0.5, 0.0696], ["C", 0.3333, 0.8333, 0.0696], ["C", 0.1667, 1.0, 0.0696], ["C", 0.3333, 0.3333, 0.0696], ["C", 0.5, 0.6667, 0.0696], ["C", 0.5, 0.1667, 0.0696], ["C", 0.6667, 0.5, 0.0696], ["C", 0.8333, 0.8333, 0.0696], ["C", 0.6667, 1.0, 0.0696], ["C", 0.8333, 0.3333, 0.0696], ["C", 0.0, 0.6667, 0.0696], ["C", 0.0, 0.1667, 0.0696], ["Si", 0.1667, 0.5, 0.1115], ["Si", 0.3333, 0.8333, 0.1115], ["Si", 0.1667, 1.0, 0.1115], ["Si", 0.3333, 0.3333, 0.1115], ["Si", 0.5, 0.6667, 0.1115], ["Si", 0.5, 0.1667, 0.1115], ["Si", 0.6667, 0.5, 0.1115], ["Si", 0.8333, 0.8333, 0.1115], ["Si", 0.6667, 1.0, 0.1115], ["Si", 0.8333, 0.3333, 0.1115], ["Si", 0.0, 0.6667, 0.1115], ["Si", 0.0, 0.1667, 0.1115], ["C", 0.1667, 0.6667, 0.1255], ["C", 0.3333, 0.0, 0.1255], ["C", 0.1667, 0.1667, 0.1255], ["C", 0.3333, 0.5, 0.1255], ["C", 0.5, 0.8333, 0.1255], ["C", 0.5, 0.3333, 0.1255], ["C", 0.6667, 0.6667, 0.1255], ["C", 0.8333, 0.0, 0.1255], ["C", 0.6667, 0.1667, 0.1255], ["C", 0.8333, 0.5, 0.1255], ["C", 0.0, 0.8333, 0.1255], ["C", 0.0, 0.3333, 0.1255], ["Si", 0.1667, 0.6667, 0.1673], ["Si", 0.3333, 0.0, 0.1673], ["Si", 0.1667, 0.1667, 0.1673], ["Si", 0.3333, 0.5, 0.1673], ["Si", 0.5, 0.8333, 0.1673], ["Si", 0.5, 0.3333, 0.1673], ["Si", 0.6667, 0.6667, 0.1673], ["Si", 0.8333, 0.0, 0.1673], ["Si", 0.6667, 0.1667, 0.1673], ["Si", 0.8333, 0.5, 0.1673], ["Si", 0.0, 0.8333, 0.1673], ["Si", 0.0, 0.3333, 0.1673], ["C", 1.0, 0.5, 0.1811], ["C", 0.1667, 0.8333, 0.1811], ["C", 0.0, 0.0, 0.1811], ["C", 0.1667, 0.3333, 0.1811], ["C", 0.3333, 0.6667, 0.1811], ["C", 0.3333, 0.1667, 0.1811], ["C", 0.5, 0.5, 0.1811], ["C", 0.6667, 0.8333, 0.1811], ["C", 0.5, 1.0, 0.1811], ["C", 0.6667, 0.3333, 0.1811], ["C", 0.8333, 0.6667, 0.1811], ["C", 0.8333, 0.1667, 0.1811], ["Si", 1.0, 0.5, 0.2231], ["Si", 0.1667, 0.8333, 0.2231], ["Si", 0.0, 0.0, 0.2231], ["Si", 0.1667, 0.3333, 0.2231], ["Si", 0.3333, 0.6667, 0.2231], ["Si", 0.3333, 0.1667, 0.2231], ["Si", 0.5, 0.5, 0.2231], ["Si", 0.6667, 0.8333, 0.2231], ["Si", 0.5, 1.0, 0.2231], ["Si", 0.6667, 0.3333, 0.2231], ["Si", 0.8333, 0.6667, 0.2231], ["Si", 0.8333, 0.1667, 0.2231], ["C", 0.1667, 0.6667, 0.237], ["C", 0.3333, 0.0, 0.237], ["C", 0.1667, 0.1667, 0.237], ["C", 0.3333, 0.5, 0.237], ["C", 0.5, 0.8333, 0.237], ["C", 0.5, 0.3333, 0.237], ["C", 0.6667, 0.6667, 0.237], ["C", 0.8333, 0.0, 0.237], ["C", 0.6667, 0.1667, 0.237], ["C", 0.8333, 0.5, 0.237], ["C", 0.0, 0.8333, 0.237], ["C", 0.0, 0.3333, 0.237], ["H", 0.1667, 0.6667, 0.2607], ["H", 0.3333, 0.0, 0.2607], ["H", 0.1667, 0.1667, 0.2607], ["H", 0.3333, 0.5, 0.2607], ["H", 0.5, 0.8333, 0.2607], ["H", 0.5, 0.3333, 0.2607], ["H", 0.6667, 0.6667, 0.2607], ["H", 0.8333, 0.0, 0.2607], ["H", 0.6667, 0.1667, 0.2607], ["H", 0.8333, 0.5, 0.2607], ["H", 0.0, 0.8333, 0.2607], ["H", 0.0, 0.3333, 0.2607], ["Hf", 0.7069, 0.5823, 0.8314], ["N", 0.4876, 0.9981, 0.649], ["O", 0.9194, 0.6325, 0.8409], ["Al", 0.8352, 0.9993, 0.6603], ["N", 0.457, 0.3157, 0.8064], ["O", 0.8362, 0.652, 0.964], ["O", 0.2912, 0.907, 0.6994], ["O", 0.9592, 0.6532, 0.9078], ["Al", 0.8583, 0.5194, 0.9384], ["O", 0.5191, 0.2842, 0.7468], ["Hf", 0.6636, 0.1641, 0.9341], ["N", 0.7152, 0.0309, 0.9103], ["Al", 0.4174, 0.406, 0.8799], ["O", 0.8142, 0.1403, 0.964], ["Al", 0.998, 0.8193, 0.6641], ["O", 0.977, 0.5, 0.9634], ["Al", 0.5881, 0.4238, 0.7751], ["O", 0.1254, 0.8983, 0.8707], ["N", 0.391, 0.8846, 0.9044], ["Hf", 0.1147, 0.7912, 0.7361], ["N", 0.4735, 0.1885, 0.6926], ["N", 0.6663, 0.8513, 0.751], ["O", 0.8164, 0.7996, 0.8405], ["O", 0.4403, 0.77, 0.8031], ["N", 0.8269, 0.665, 0.6488], ["O", 0.7093, 0.8491, 0.9638], ["Al", 0.6169, 0.3785, 0.7147], ["O", 0.4893, 0.7421, 0.6928], ["N", 0.9781, 0.8169, 0.7692], ["N", 0.6441, 0.6252, 0.7885], ["O", 0.2394, 0.6368, 0.8554], ["O", 0.1833, 0.0136, 0.9197], ["Hf", 0.9535, 0.1477, 0.8026], ["Al", 0.6837, 0.042, 0.7667], ["Al", 0.959, 0.1835, 0.7368], ["O", 0.5466, 0.7083, 0.9115], ["O", 0.6809, 0.4953, 0.9208], ["O", 0.582, 0.8612, 0.8586], ["Al", 0.5532, 0.8631, 0.8977], ["N", 0.8349, 0.1675, 0.6494], ["Hf", 0.6517, 0.1641, 0.6768], ["O", 0.9824, 0.9782, 0.6459], ["O", 0.6836, 0.8516, 0.6408], ["O", 0.1543, 0.5594, 0.6924], ["Al", 0.3342, 0.0172, 0.6652], ["Hf", 0.0585, 0.8461, 0.8291], ["O", 0.0318, 0.585, 0.7506], ["Al", 0.6269, 0.8862, 0.714], ["Hf", 0.3104, 0.7429, 0.6773], ["Hf", 0.2696, 0.2538, 0.8284], ["O", 0.4679, 0.0559, 0.8507], ["N", 0.5291, 0.063, 0.781], ["Al", 0.3686, 0.8744, 0.7849], ["Al", 0.7523, 0.9239, 0.8414], ["O", 0.9849, 0.7863, 0.7029], ["N", 0.6589, 0.3399, 0.6453], ["Al", 0.8434, 0.0072, 0.9368], ["Hf", 0.6791, 0.6764, 0.9342], ["Al", 0.8163, 0.4925, 0.6647], ["Hf", 0.4795, 0.345, 0.6613], ["O", 0.3585, 0.2068, 0.965], ["Hf", 0.0375, 0.371, 0.6712], ["Hf", 0.6205, 0.6708, 0.6701], ["Hf", 0.3787, 0.8264, 0.8433], ["Al", 0.5207, 0.3497, 0.9409], ["N", 0.7437, 0.9693, 0.8023], ["N", 0.5818, 0.4997, 0.6942], ["Hf", 0.8744, 0.4828, 0.8753], ["O", 0.6623, 0.3298, 0.9647], ["O", 0.8925, 0.1052, 0.8496], ["O", 0.9885, 0.3916, 0.8618], ["N", 0.6241, 0.0552, 0.7177], ["O", 0.3153, 0.1527, 0.6426], ["O", 0.7296, 0.3883, 0.7899], ["Al", 0.1614, 0.4587, 0.8461], ["O", 0.1713, 0.3253, 0.9653], ["O", 0.3201, 0.831, 0.7484], ["O", 0.3828, 0.3622, 0.9173], ["O", 0.3468, 0.6934, 0.9629], ["O", 0.1341, 0.3438, 0.8145], ["O", 0.7312, 0.5239, 0.7437], ["O", 0.1616, 0.3421, 0.6433], ["O", 0.7765, 0.8963, 0.6932], ["O", 0.5304, 0.5063, 0.9646], ["O", 0.2638, 0.3914, 0.8624], ["O", 0.5682, 0.5404, 0.8623], ["Hf", 0.8509, 0.4128, 0.7504], ["O", 0.1929, 0.8372, 0.9627], ["Al", 0.1065, 0.0121, 0.7727], ["Hf", 0.7836, 0.7324, 0.7511], ["N", 0.4904, 0.5221, 0.6411], ["O", 0.503, 0.1954, 0.9175], ["O", 0.6972, 0.376, 0.8495], ["O", 0.0397, 0.1231, 0.7608], ["N", 0.1013, 0.0604, 0.8126], ["Hf", 0.1973, 0.2059, 0.9349], ["Al", 0.3404, 0.8362, 0.9443], ["Al", 0.6013, 0.7796, 0.7887], ["O", 0.3563, 0.2226, 0.8656], ["O", 0.2338, 0.0197, 0.7481], ["O", 0.9677, 0.4892, 0.6442], ["N", 0.8245, 0.3407, 0.9115], ["N", 0.0085, 0.1572, 0.9171], ["N", 0.8627, 0.2249, 0.7644], ["Al", 0.0257, 0.8487, 0.906], ["O", 0.3202, 0.66, 0.6402], ["N", 0.2392, 0.8543, 0.814], ["Hf", 0.3507, 0.0481, 0.8895], ["O", 0.869, 0.8559, 0.9194], ["Hf", 0.8981, 0.2039, 0.8893], ["Hf", 0.4374, 0.0659, 0.7341], ["Hf", 0.5689, 0.2156, 0.818], ["N", 0.1695, 0.8452, 0.6479], ["N", 0.796, 0.3835, 0.7011], ["O", 0.4978, 0.9965, 0.9636], ["O", 0.0057, 0.2243, 0.7013]]}, "structure_after_r2scan": {"lattice_angstrom": [[9.228, 5.328, 0.0], [-9.228, 5.328, 0.0], [0.0, 0.0, 45.151]], "sites_fractional": [["Si", 0.9923, 0.4992, 0.6066], ["Si", 0.1648, 0.8333, 0.6091], ["Si", 0.9965, 0.9959, 0.6073], ["Si", 0.1632, 0.3361, 0.6072], ["Si", 0.3287, 0.6648, 0.6049], ["Si", 0.3252, 0.1609, 0.6053], ["Si", 0.4943, 0.5053, 0.6048], ["Si", 0.6646, 0.8348, 0.6045], ["Si", 0.4953, 0.9972, 0.6099], ["Si", 0.6619, 0.332, 0.6068], ["Si", 0.8279, 0.665, 0.6087], ["Si", 0.8302, 0.1679, 0.6094], ["C", 0.1605, 0.6658, 0.5934], ["C", 0.3305, 0.9975, 0.5932], ["C", 0.1607, 0.1658, 0.5939], ["C", 0.3265, 0.4984, 0.5913], ["C", 0.497, 0.8338, 0.5929], ["C", 0.4937, 0.3319, 0.5932], ["C", 0.6661, 0.6684, 0.5921], ["C", 0.8339, 0.0034, 0.5933], ["C", 0.6631, 0.1646, 0.5944], ["C", 0.8278, 0.5001, 0.593], ["C", 0.9968, 0.8312, 0.594], ["C", 0.9953, 0.3335, 0.5937], ["Si", 0.165, 0.6666, 0.5515], ["Si", 0.3331, 0.999, 0.5515], ["Si", 0.1651, 0.1663, 0.5514], ["Si", 0.3317, 0.4994, 0.5505], ["Si", 0.4995, 0.834, 0.5512], ["Si", 0.4989, 0.3327, 0.5512], ["Si", 0.6674, 0.667, 0.5509], ["Si", 0.8341, 0.0014, 0.5513], ["Si", 0.6661, 0.1658, 0.552], ["Si", 0.8325, 0.5004, 0.5513], ["Si", 0.9993, 0.8326, 0.5518], ["Si", 0.9988, 0.3332, 0.5516], ["C", 0.1667, 0.5, 0.5374], ["C", 0.3333, 0.8333, 0.5374], ["C", 0.1667, 1.0, 0.5374], ["C", 0.3333, 0.3333, 0.5374], ["C", 0.5, 0.6667, 0.5374], ["C", 0.5, 0.1667, 0.5374], ["C", 0.6667, 0.5, 0.5374], ["C", 0.8333, 0.8333, 0.5374], ["C", 0.6667, 1.0, 0.5374], ["C", 0.8333, 0.3333, 0.5374], ["C", 0.0, 0.6667, 0.5374], ["C", 0.0, 0.1667, 0.5374], ["Si", 0.1667, 0.5, 0.4954], ["Si", 0.3333, 0.8333, 0.4954], ["Si", 0.1667, 1.0, 0.4954], ["Si", 0.3333, 0.3333, 0.4954], ["Si", 0.5, 0.6667, 0.4954], ["Si", 0.5, 0.1667, 0.4954], ["Si", 0.6667, 0.5, 0.4954], ["Si", 0.8333, 0.8333, 0.4954], ["Si", 0.6667, 1.0, 0.4954], ["Si", 0.8333, 0.3333, 0.4954], ["Si", 0.0, 0.6667, 0.4954], ["Si", 0.0, 0.1667, 0.4954], ["C", 0.1667, 0.6667, 0.4814], ["C", 0.3333, 0.0, 0.4814], ["C", 0.1667, 0.1667, 0.4814], ["C", 0.3333, 0.5, 0.4814], ["C", 0.5, 0.8333, 0.4814], ["C", 0.5, 0.3333, 0.4814], ["C", 0.6667, 0.6667, 0.4814], ["C", 0.8333, 0.0, 0.4814], ["C", 0.6667, 0.1667, 0.4814], ["C", 0.8333, 0.5, 0.4814], ["C", 0.0, 0.8333, 0.4814], ["C", 0.0, 0.3333, 0.4814], ["Si", 0.1667, 0.6667, 0.4396], ["Si", 0.3333, 0.0, 0.4396], ["Si", 0.1667, 0.1667, 0.4396], ["Si", 0.3333, 0.5, 0.4396], ["Si", 0.5, 0.8333, 0.4396], ["Si", 0.5, 0.3333, 0.4396], ["Si", 0.6667, 0.6667, 0.4396], ["Si", 0.8333, 0.0, 0.4396], ["Si", 0.6667, 0.1667, 0.4396], ["Si", 0.8333, 0.5, 0.4396], ["Si", 0.0, 0.8333, 0.4396], ["Si", 0.0, 0.3333, 0.4396], ["C", 1.0, 0.5, 0.4258], ["C", 0.1667, 0.8333, 0.4258], ["C", 0.0, 0.0, 0.4258], ["C", 0.1667, 0.3333, 0.4258], ["C", 0.3333, 0.6667, 0.4258], ["C", 0.3333, 0.1667, 0.4258], ["C", 0.5, 0.5, 0.4258], ["C", 0.6667, 0.8333, 0.4258], ["C", 0.5, 1.0, 0.4258], ["C", 0.6667, 0.3333, 0.4258], ["C", 0.8333, 0.6667, 0.4258], ["C", 0.8333, 0.1667, 0.4258], ["Si", 1.0, 0.5, 0.3839], ["Si", 0.1667, 0.8333, 0.3839], ["Si", 0.0, 0.0, 0.3839], ["Si", 0.1667, 0.3333, 0.3839], ["Si", 0.3333, 0.6667, 0.3839], ["Si", 0.3333, 0.1667, 0.3839], ["Si", 0.5, 0.5, 0.3839], ["Si", 0.6667, 0.8333, 0.3839], ["Si", 0.5, 1.0, 0.3839], ["Si", 0.6667, 0.3333, 0.3839], ["Si", 0.8333, 0.6667, 0.3839], ["Si", 0.8333, 0.1667, 0.3839], ["C", 0.1667, 0.6667, 0.3699], ["C", 0.3333, 0.0, 0.3699], ["C", 0.1667, 0.1667, 0.3699], ["C", 0.3333, 0.5, 0.3699], ["C", 0.5, 0.8333, 0.3699], ["C", 0.5, 0.3333, 0.3699], ["C", 0.6667, 0.6667, 0.3699], ["C", 0.8333, 0.0, 0.3699], ["C", 0.6667, 0.1667, 0.3699], ["C", 0.8333, 0.5, 0.3699], ["C", 0.0, 0.8333, 0.3699], ["C", 0.0, 0.3333, 0.3699], ["H", 0.1667, 0.6667, 0.3462], ["H", 0.3333, 0.0, 0.3462], ["H", 0.1667, 0.1667, 0.3462], ["H", 0.3333, 0.5, 0.3462], ["H", 0.5, 0.8333, 0.3462], ["H", 0.5, 0.3333, 0.3462], ["H", 0.6667, 0.6667, 0.3462], ["H", 0.8333, 0.0, 0.3462], ["H", 0.6667, 0.1667, 0.3462], ["H", 0.8333, 0.5, 0.3462], ["H", 0.0, 0.8333, 0.3462], ["H", 0.0, 0.3333, 0.3462], ["Si", 0.9996, 0.4999, 0.9982], ["Si", 0.1752, 0.8326, 0.998], ["Si", 0.0046, 0.9996, 0.0083], ["Si", 0.1688, 0.3334, 0.9997], ["Si", 0.3371, 0.6683, 0.9982], ["Si", 0.3419, 0.1708, 0.0002], ["Si", 0.5057, 0.5002, 1.0], ["Si", 0.6761, 0.8347, 0.9994], ["Si", 0.5034, 0.9989, 1.0], ["Si", 0.6688, 0.3321, 0.0011], ["Si", 0.835, 0.6605, 0.9993], ["Si", 0.8353, 0.1655, 0.9993], ["C", 0.1687, 0.6651, 0.0133], ["C", 0.3371, 0.0012, 0.0135], ["C", 0.1719, 0.1668, 0.0143], ["C", 0.3372, 0.5008, 0.0126], ["C", 0.5071, 0.8338, 0.0132], ["C", 0.5042, 0.3346, 0.015], ["C", 0.6717, 0.6678, 0.0137], ["C", 0.8381, 0.0015, 0.0146], ["C", 0.6696, 0.1655, 0.0139], ["C", 0.8348, 0.4981, 0.0146], ["C", 0.0042, 0.831, 0.0122], ["C", 0.0016, 0.333, 0.0128], ["Si", 0.1672, 0.6661, 0.0549], ["Si", 0.3343, 0.0, 0.0553], ["Si", 0.168, 0.1671, 0.0567], ["Si", 0.3338, 0.5009, 0.0549], ["Si", 0.501, 0.8328, 0.0551], ["Si", 0.501, 0.3336, 0.056], ["Si", 0.6668, 0.6662, 0.0555], ["Si", 0.8332, 0.0005, 0.0567], ["Si", 0.6671, 0.1667, 0.0556], ["Si", 0.8331, 0.4993, 0.0557], ["Si", 0.0008, 0.8319, 0.0561], ["Si", 0.0, 0.3341, 0.055], ["C", 0.1667, 0.5, 0.0696], ["C", 0.3333, 0.8333, 0.0696], ["C", 0.1667, 1.0, 0.0696], ["C", 0.3333, 0.3333, 0.0696], ["C", 0.5, 0.6667, 0.0696], ["C", 0.5, 0.1667, 0.0696], ["C", 0.6667, 0.5, 0.0696], ["C", 0.8333, 0.8333, 0.0696], ["C", 0.6667, 1.0, 0.0696], ["C", 0.8333, 0.3333, 0.0696], ["C", 0.0, 0.6667, 0.0696], ["C", 0.0, 0.1667, 0.0696], ["Si", 0.1667, 0.5, 0.1115], ["Si", 0.3333, 0.8333, 0.1115], ["Si", 0.1667, 1.0, 0.1115], ["Si", 0.3333, 0.3333, 0.1115], ["Si", 0.5, 0.6667, 0.1115], ["Si", 0.5, 0.1667, 0.1115], ["Si", 0.6667, 0.5, 0.1115], ["Si", 0.8333, 0.8333, 0.1115], ["Si", 0.6667, 1.0, 0.1115], ["Si", 0.8333, 0.3333, 0.1115], ["Si", 0.0, 0.6667, 0.1115], ["Si", 0.0, 0.1667, 0.1115], ["C", 0.1667, 0.6667, 0.1255], ["C", 0.3333, 0.0, 0.1255], ["C", 0.1667, 0.1667, 0.1255], ["C", 0.3333, 0.5, 0.1255], ["C", 0.5, 0.8333, 0.1255], ["C", 0.5, 0.3333, 0.1255], ["C", 0.6667, 0.6667, 0.1255], ["C", 0.8333, 0.0, 0.1255], ["C", 0.6667, 0.1667, 0.1255], ["C", 0.8333, 0.5, 0.1255], ["C", 0.0, 0.8333, 0.1255], ["C", 0.0, 0.3333, 0.1255], ["Si", 0.1667, 0.6667, 0.1673], ["Si", 0.3333, 0.0, 0.1673], ["Si", 0.1667, 0.1667, 0.1673], ["Si", 0.3333, 0.5, 0.1673], ["Si", 0.5, 0.8333, 0.1673], ["Si", 0.5, 0.3333, 0.1673], ["Si", 0.6667, 0.6667, 0.1673], ["Si", 0.8333, 0.0, 0.1673], ["Si", 0.6667, 0.1667, 0.1673], ["Si", 0.8333, 0.5, 0.1673], ["Si", 0.0, 0.8333, 0.1673], ["Si", 0.0, 0.3333, 0.1673], ["C", 1.0, 0.5, 0.1811], ["C", 0.1667, 0.8333, 0.1811], ["C", 0.0, 0.0, 0.1811], ["C", 0.1667, 0.3333, 0.1811], ["C", 0.3333, 0.6667, 0.1811], ["C", 0.3333, 0.1667, 0.1811], ["C", 0.5, 0.5, 0.1811], ["C", 0.6667, 0.8333, 0.1811], ["C", 0.5, 1.0, 0.1811], ["C", 0.6667, 0.3333, 0.1811], ["C", 0.8333, 0.6667, 0.1811], ["C", 0.8333, 0.1667, 0.1811], ["Si", 1.0, 0.5, 0.2231], ["Si", 0.1667, 0.8333, 0.2231], ["Si", 0.0, 0.0, 0.2231], ["Si", 0.1667, 0.3333, 0.2231], ["Si", 0.3333, 0.6667, 0.2231], ["Si", 0.3333, 0.1667, 0.2231], ["Si", 0.5, 0.5, 0.2231], ["Si", 0.6667, 0.8333, 0.2231], ["Si", 0.5, 1.0, 0.2231], ["Si", 0.6667, 0.3333, 0.2231], ["Si", 0.8333, 0.6667, 0.2231], ["Si", 0.8333, 0.1667, 0.2231], ["C", 0.1667, 0.6667, 0.237], ["C", 0.3333, 0.0, 0.237], ["C", 0.1667, 0.1667, 0.237], ["C", 0.3333, 0.5, 0.237], ["C", 0.5, 0.8333, 0.237], ["C", 0.5, 0.3333, 0.237], ["C", 0.6667, 0.6667, 0.237], ["C", 0.8333, 0.0, 0.237], ["C", 0.6667, 0.1667, 0.237], ["C", 0.8333, 0.5, 0.237], ["C", 0.0, 0.8333, 0.237], ["C", 0.0, 0.3333, 0.237], ["H", 0.1667, 0.6667, 0.2607], ["H", 0.3333, 0.0, 0.2607], ["H", 0.1667, 0.1667, 0.2607], ["H", 0.3333, 0.5, 0.2607], ["H", 0.5, 0.8333, 0.2607], ["H", 0.5, 0.3333, 0.2607], ["H", 0.6667, 0.6667, 0.2607], ["H", 0.8333, 0.0, 0.2607], ["H", 0.6667, 0.1667, 0.2607], ["H", 0.8333, 0.5, 0.2607], ["H", 0.0, 0.8333, 0.2607], ["H", 0.0, 0.3333, 0.2607], ["Hf", 0.7089, 0.5712, 0.8298], ["N", 0.4856, 0.9951, 0.6482], ["O", 0.9214, 0.6221, 0.8395], ["Al", 0.835, 0.9961, 0.6599], ["N", 0.4554, 0.3076, 0.8053], ["O", 0.8365, 0.6476, 0.9635], ["O", 0.2901, 0.9075, 0.6988], ["O", 0.9599, 0.6471, 0.9069], ["Al", 0.8603, 0.5135, 0.9373], ["O", 0.5254, 0.2795, 0.7462], ["Hf", 0.6619, 0.1582, 0.9331], ["N", 0.7133, 0.025, 0.9091], ["Al", 0.4217, 0.3997, 0.8788], ["O", 0.8108, 0.1328, 0.9637], ["Al", 0.9983, 0.8165, 0.6642], ["O", 0.9769, 0.4959, 0.9631], ["Al", 0.5881, 0.418, 0.7744], ["O", 0.1264, 0.8893, 0.8697], ["N", 0.3913, 0.8793, 0.9048], ["Hf", 0.1169, 0.7835, 0.7358], ["N", 0.4751, 0.1865, 0.6923], ["N", 0.6698, 0.847, 0.7506], ["O", 0.8153, 0.7882, 0.8391], ["O", 0.4402, 0.7594, 0.8016], ["N", 0.8284, 0.6633, 0.6483], ["O", 0.7173, 0.847, 0.9635], ["Al", 0.6236, 0.3753, 0.7143], ["O", 0.4918, 0.7398, 0.6926], ["N", 0.978, 0.809, 0.7688], ["N", 0.6439, 0.6163, 0.7871], ["O", 0.235, 0.6277, 0.8544], ["O", 0.1806, 0.0078, 0.9187], ["Hf", 0.953, 0.1375, 0.8027], ["Al", 0.6851, 0.034, 0.7678], ["Al", 0.9577, 0.1763, 0.737], ["O", 0.5482, 0.7037, 0.9116], ["O", 0.6815, 0.4876, 0.9205], ["O", 0.5794, 0.8504, 0.858], ["Al", 0.5499, 0.855, 0.8969], ["N", 0.8336, 0.1638, 0.6489], ["Hf", 0.6518, 0.1589, 0.6759], ["O", 0.9822, 0.9759, 0.6454], ["O", 0.6836, 0.8485, 0.6405], ["O", 0.1556, 0.5638, 0.6919], ["Al", 0.3337, 0.0159, 0.6647], ["Hf", 0.0594, 0.8356, 0.8275], ["O", 0.033, 0.5767, 0.7508], ["Al", 0.6298, 0.8831, 0.7139], ["Hf", 0.3153, 0.7453, 0.6772], ["Hf", 0.2694, 0.2466, 0.8277], ["O", 0.4625, 0.042, 0.8499], ["N", 0.5292, 0.0548, 0.7804], ["Al", 0.3704, 0.8655, 0.7833], ["Al", 0.7516, 0.913, 0.8413], ["O", 0.9833, 0.7796, 0.7031], ["N", 0.6591, 0.338, 0.645], ["Al", 0.8344, 0.9957, 0.935], ["Hf", 0.6792, 0.668, 0.9335], ["Al", 0.8165, 0.4906, 0.6644], ["Hf", 0.4808, 0.3422, 0.6617], ["O", 0.3539, 0.1998, 0.9644], ["Hf", 0.0341, 0.3716, 0.6721], ["Hf", 0.6219, 0.6684, 0.6703], ["Hf", 0.3772, 0.8142, 0.8412], ["Al", 0.5206, 0.3431, 0.9404], ["N", 0.7433, 0.9605, 0.8025], ["N", 0.5906, 0.4995, 0.6942], ["Hf", 0.876, 0.4745, 0.8741], ["O", 0.6585, 0.3221, 0.9644], ["O", 0.8927, 0.0932, 0.8501], ["O", 0.987, 0.3803, 0.861], ["N", 0.6237, 0.0501, 0.7162], ["O", 0.3162, 0.1525, 0.6424], ["O", 0.7284, 0.3843, 0.7905], ["Al", 0.1614, 0.4493, 0.8458], ["O", 0.168, 0.3114, 0.9648], ["O", 0.3235, 0.823, 0.7467], ["O", 0.387, 0.3616, 0.9164], ["O", 0.3449, 0.6891, 0.9628], ["O", 0.1342, 0.335, 0.8143], ["O", 0.737, 0.5184, 0.7435], ["O", 0.1571, 0.3435, 0.6435], ["O", 0.7796, 0.8939, 0.6929], ["O", 0.5298, 0.5005, 0.9641], ["O", 0.2662, 0.3854, 0.8622], ["O", 0.5719, 0.532, 0.861], ["Hf", 0.8522, 0.4063, 0.7511], ["O", 0.1926, 0.8354, 0.9625], ["Al", 0.1068, 0.0046, 0.7722], ["Hf", 0.7864, 0.7265, 0.7494], ["N", 0.4916, 0.5191, 0.6416], ["O", 0.5005, 0.1887, 0.9169], ["O", 0.6981, 0.3641, 0.8491], ["O", 0.0366, 0.1119, 0.7604], ["N", 0.103, 0.0528, 0.812], ["Hf", 0.2015, 0.2032, 0.9329], ["Al", 0.3407, 0.8336, 0.9444], ["Al", 0.6041, 0.7713, 0.7882], ["O", 0.3586, 0.2157, 0.865], ["O", 0.2355, 0.011, 0.7483], ["O", 0.9669, 0.4864, 0.6436], ["N", 0.8259, 0.3345, 0.911], ["N", 0.0053, 0.1452, 0.9178], ["N", 0.862, 0.2166, 0.7649], ["Al", 0.0254, 0.8418, 0.9048], ["O", 0.3231, 0.6609, 0.6403], ["N", 0.2386, 0.8431, 0.812], ["Hf", 0.3495, 0.0384, 0.8884], ["O", 0.8683, 0.848, 0.9186], ["Hf", 0.8999, 0.1961, 0.8891], ["Hf", 0.4394, 0.0617, 0.7332], ["Hf", 0.5653, 0.2058, 0.8172], ["N", 0.1696, 0.8446, 0.6475], ["N", 0.8011, 0.3796, 0.7002], ["O", 0.497, 0.9929, 0.9634], ["O", 0.0087, 0.2268, 0.702]]}, "definitions": "The barrier for holes is the channel's valence edge less the insulator's, and that for electrons is the insulator's conduction edge less the channel's. By our own rule, the glass's valence edge passes over one filled level for every 20 anions, which in oxides usually puts it 0.2 to 0.7 eV under the highest, and with nitrogen can put it further. Its conduction edge passes over up to as many empty levels that are spread over fewer than ten atoms.", "run_times": ["r²SCAN and HSE06 on the channel's crystal (8 atoms): 8 s on 16 vCPUs (Intel Xeon).", "melt, quench and vibrations of the glass with PET-MAD, 6 runs (111 atoms): 2,237 to 5,123 s each on 4 vCPUs (AMD EPYC).", "r²SCAN relaxation of the glass in the DFT code, 6 runs (111 atoms): 168 to 415 s each on 16 vCPUs (AMD EPYC, Intel Xeon).", "levels of the glass in the DFT code, once with HSE06 and twice with dielectric-dependent PBE0, 6 runs (111 atoms): 306 to 1,129 s each on 16 vCPUs (AMD EPYC, Intel Xeon).", "melt and quench of the insulator on the channel with PET-MAD, 10 runs (284 atoms): 829 to 1,702 s each on 16 vCPUs (AMD EPYC, Intel Xeon).", "r²SCAN relaxation of the stack in the DFT code, 10 runs (380 atoms): 217 to 517 s each on 16 vCPUs (Intel Xeon)."]}